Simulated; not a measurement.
{"formula": "K2NaInAs2", "space_group": "Ibam", "property": "band gap under pressure", "method": {"name": "r²SCAN+rVV10, from cells of slightly less and more volume with the shape and atoms relaxed, at 0 K", "program": "dft", "known_error": "In our tests of r²SCAN on nine mostly stiff crystals without moments, the gap's dE/d ln V was on average 1.0 eV from the measured one and its dE/dP 7 meV per GPa, though a soft crystal's error per GPa can be many times that."}, "notes": ["The remaining notes are on the crystal's structure and ground state.", "A real form can lie above another if it is made at high pressure or temperature. DFT can also misrank two forms, as r²SCAN puts rutile above anatase, and hcp Co above bcc.", "The gap in r²SCAN+rVV10 is typically 20 to 30% too narrow, by our tests."], "caution": "The crystal's structure or ground state is in some doubt; see the notes after the results.", "values": {"gap_slope_with_pressure_meV_per_GPa": 122, "gap_slope_with_log_volume_eV": -3.11, "least_direct_gap_slope_with_log_volume_eV": -3.18, "hydrostatic_bulk_modulus_GPa": 25.5}, "structure": {"cell": {"a": 6.72, "b": 15.215, "c": 6.738}, "sites": [["K", "8j", 0.2385, 0.175, 0], ["Na", "4a", 0, 0, 0.25], ["In", "4b", 0.5, 0, 0.25], ["As", "8j", 0.2192, 0.398, 0]], "relaxed_in": "r²SCAN+rVV10", "starting_structure": "a measured one from the Crystallography Open Database"}, "ground_state": {"method": "r²SCAN+rVV10", "program": "dft", "energy_above_hull_meV_per_atom": 9, "band_gap_eV": 1.18, "magnetic_order": "none"}, "notes_on_the_results": {"notes": ["With 2% less and more volume (steps of 0.02 in ln V), and the shape and atoms relaxed, the pressure changes by +0.54 and −0.48 GPa, which is a bulk modulus of 25.5 GPa. Each 1% of volume changes a by 0.37%, b by 0.31% and c by 0.32%.", "The r²SCAN+rVV10 gap changes by +62 meV when squeezed and by −63 meV when stretched, so dE/d ln V is −3.11 eV and dE/dP is 122.3 meV per GPa.", "The least direct gap changes by +65 meV when squeezed and by −63 meV when stretched, so its dE/d ln V is −3.18 eV and its dE/dP is 125.0 meV per GPa.", "The remaining notes are on the crystal's structure and ground state.", "The crystal lies 9 meV per atom above another structure of this formula, one built by analogy with a form of K₂LiInAs₂, in space group Cmce."]}, "run_times": {"this_property": ["r²SCAN+rVV10 relaxation in a fixed cell, 6 runs (12 atoms, 120 k-points): from 9 s (1 step) to 17 s (3 steps) on 16 vCPUs (AMD EPYC), summing to 84 s.", "r²SCAN+rVV10 single point with band energies, 3 runs (12 atoms, 32 k-points, bands at 37 k-points): 8 to 11 s each on 16 vCPUs (AMD EPYC), summing to 29 s.", "Together these used 30 vCPU-minutes."]}}